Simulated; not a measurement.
{"formula": "Au2Zn3Sn2", "space_group": "P6_3/mmc", "property": "band gap", "method": {"name": "HSE06, without phonons or spin–orbit coupling", "program": "dft", "known_error": "In our tests HSE06 closed several narrow gaps, of up to 0.3 eV, and an optical one of 0.75 eV. A zero can also be false where the real crystal has a lower symmetry."}, "notes": ["The remaining notes are on the crystal's structure and ground state.", "r²SCAN puts grey tin, the reference for Sn, about 0.1 eV per atom too far below white tin, the metal (against the real difference in Mehl et al., arXiv:2010.07168). So a metal's formation energy can be about 0.1 eV too high for each Sn atom, as our fit to measured intermetallics also finds, with a wide scatter. That changes its energy above the hull only where elemental Sn is a competing phase."], "structure": {"cell": {"a": 4.491, "c": 15.841}, "sites": [["Au", "2a", 0, 0, 0], ["Au", "2c", "1/3", "2/3", 0.25], ["Zn", "2d", "1/3", "2/3", 0.75], ["Zn", "4e", 0, 0, 0.1695], ["Sn", "4f", "1/3", "2/3", 0.0725]], "relaxed_in": "r²SCAN", "starting_structure": "a calculated one, made by putting other elements into a structure from the Materials Project or the Crystallography Open Database and relaxing it with the learned potential PET-OMat"}, "values": {"band_gap_eV": 0.0, "band_gap_with_spin_orbit_eV": null}, "ground_state": {"method": "r²SCAN", "program": "dft", "energy_above_hull_meV_per_atom": 60, "band_gap_eV": 0.0, "band_gap_with_spin_orbit_eV": 0.0, "magnetic_order": "none"}, "notes_on_the_results": {"notes": ["HSE06 with spin–orbit coupling wasn't run, since so plain a metal would have no gap with it either."]}, "run_times": {"this_property": ["HSE06 single point with band energies (14 atoms, 72 k-points, bands at 8 k-points): 66 s on 16 vCPUs (AMD EPYC)."]}}